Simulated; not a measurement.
{"formula": "SrYRh2", "space_group": "P4/mmm", "property": "optical response and colour of a metal", "method": {"name": "r²SCAN", "program": "dft", "known_error": "In our tests on 21 metals, its reflectance near 633 nm missed the measured one by 4 percentage points in the median, but by 19 to 28 in copper, TiN and AuAl₂, and in an earlier test by 38 in VN."}, "notes": ["The spectrum is that of independent particles, without local fields or spin–orbit coupling. The free electrons' damping isn't calculated, but taken as 0.1 eV. The transitions between bands are smeared by 0.1 eV, and their lifetimes, which would smooth peaks and dips, are left out.", "A reflectance is a flat surface's at normal incidence, and the colour is that of its mirror reflection in daylight. They and ε are means over polarisations. The film is free-standing and has that mean ε, and the sunlight is AM1.5G. The sphere is far smaller than the wavelength, and a value for a range is a mean over photon energy.", "The lowest plasmon is taken as the first energy at which ε₁ rises through zero with an ε₂ under 2, or under 5 if that zero is sharp. The strongest peak of energy loss can lie far higher. Over 8 eV ε₁ often grazes zero, so the plasmon can be many eV wide, and another zero could have counted. Its energy hasn't been tested against measurement."], "values": {"unscreened_plasma_energy_of_free_electrons_eV": 5.43, "least_unscreened_plasma_energy_over_polarisations_eV": 5.08, "polarisation_of_plasmon_and_onset": "none, as they are those of the mean ε", "lowest_plasmon_eV": 10.79, "interband_onset_eV": null, "reflectance_percent": {"450 nm": 43, "550 nm": 44, "633 nm": 50, "650 nm": 52}, "permittivity_at_633_nm": {"ε1": -3.2, "ε2": 9.8}, "interband_ε2": {"0.5 eV": 25, "0.75 eV": 37, "1 eV": 29, "1.25 eV": 16, "1.5 eV": 11, "2 eV": 9.3, "3 eV": 8.8, "5 eV": 8.3}, "plasmonic_quality_−ε1/ε2_at_633_nm": 0.33, "colour_CIELAB": {"L*": 73, "a*": 4, "b*": 3, "C*": 5}, "sunlight_absorbed_by_an_opaque_piece_percent": 40, "daylight_through_a_10_nm_film_percent": 42, "width_of_hyperbolic_range_eV": 0.0, "absorption_of_a_small_sphere_in_water_um2_per_um3": {"400 to 700 nm": 25, "700 to 1350 nm": 7.4}, "mean_interband_ε2_from_800_to_2500_nm": 24}, "structure": {"cell": {"a": 3.459, "c": 7.202}, "sites": [["Sr", "1a", 0, 0, 0], ["Y", "1b", 0, 0, 0.5], ["Rh", "2h", 0.5, 0.5, 0.2833]], "relaxed_in": "r²SCAN", "starting_structure": "a calculated one from the Alexandria database"}, "ground_state": {"method": "r²SCAN", "program": "dft", "energy_above_hull_meV_per_atom": 100, "magnetic_order": "none"}, "notes_on_the_results": {"notes": ["The free electrons' plasma energy is 5.43 eV (5.6 across c and 5.1 along c). The mean ε₁ first rises through zero at 2.43 eV, but with an ε₂ of 9.4 that is too damped to count as a plasmon. The lowest zero that is sharp, or has little loss, is the plasmon at 10.79 eV.", "Up to 8 eV, the mean ε₂ of the transitions between bands has local peaks of 39 at 0.8 eV and 9.7 at 4.8 eV. It is already over 1 at 0.3 eV, the lowest energy that is looked at, so no onset is given. A clear window, in which it stays under 1 just above the plasmon, is looked for only where the plasmon lies under 5 eV.", "At 633 nm, depending on the polarisation, it reflects 53% across c and 44% along c, a contrast of 8 points by the unrounded values.", "Between 0.5 and 5 eV, a small sphere of it in water absorbs with its most prominent peak at 4.16 eV, where its cross-section for each volume is 48 μm² per μm³ and ε is 0.41 + 5.7i for the polarisation that absorbs most. The sphere's plasmon needs ε₁ near −3.5 and a small ε₂.", "From 2.09 eV to 3.22 eV, ε₁ is negative for one polarisation and positive for another, and that is the widest of several such stretches. But to count as hyperbolic it has to be larger in size than ε₂ in both, and no such range is 0.05 eV wide. Within that stretch it comes nearest at 2.36 eV, where ε is −1.2 + 8.8i across c and 1.4 + 10i along c."]}, "run_times": {"this_property": ["r²SCAN single point with independent-particle optics (4 atoms, 648 k-points, 324-point k-mesh for the optics, 74 bands, k·p interpolation between the k-points): 42 s on 4 vCPUs (Intel Xeon)."]}}